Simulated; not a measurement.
{"formula": "TaB2", "space_group": "P6/mmm", "property": "vacancy", "of": {"defect": "B vacancy", "charge": 0}, "method": {"name": "r²SCAN supercell, relaxed in a fixed cell", "program": "dft", "known_error": "In 25 pure metals the vacancy's energy was 0.3 eV from the measured one on average and up to 1.1 eV off; no alloy or metallic compound was checked, and of magnetic compounds only two oxides, whose O vacancies were 0.3 and 0.9 eV too high."}, "notes": ["It is in a supercell of 81 atoms that repeats every 9.3 Å.", "The values leave out spin–orbit coupling."], "structure": {"cell": {"a": 3.09, "c": 3.306}, "sites": [["Ta", "1a", 0, 0, 0], ["B", "2d", "1/3", "2/3", 0.5]], "relaxed_in": "r²SCAN", "starting_structure": "a measured one from the Crystallography Open Database"}, "values": {"formation_energy_with_its_atom_put_in_its_element_eV": -0.59, "the_same_with_no_atom_moved_eV": -0.52, "element_as": "α-rhombohedral B (space group R-3m)", "change_of_net_moment_muB": 0.0}, "ground_state": {"method": "r²SCAN", "program": "dft", "energy_above_hull_meV_per_atom": 64, "magnetic_order": "none"}, "notes_on_the_results": {"notes": ["Since its energy is below zero, the perfect crystal would give up some B to the element.", "Relaxing moves the nearest atoms: 3 B by under 0.01 Å on average.", "A learned potential (PET-OMat) gave DFT its first guess, and found no other low minimum by pushing the atoms around this vacancy."]}, "run_times": {"this_property": ["The learned potential PET-OMat, relaxations of a supercell with a vacancy (80 atoms, 1 defect position): 30 s on 16 vCPUs (AMD EPYC).", "r²SCAN relaxation in a fixed cell, 2 runs (3×3×3 k-mesh): 65 s (80 atoms, 4 steps) and 65 s (81 atoms, 3 steps) on 16 vCPUs (AMD EPYC).", "r²SCAN single point, 4 runs (80 atoms): from 11 s (3×3×3 k-mesh) to 2.1 min (3×3×3 k-mesh, spin-polarised) on 16 vCPUs, summing to 4.4 min.", "r²SCAN single point, 2 runs (3 atoms): 1 s (9×9×9 k-mesh) and 3 s (7,938 k-points) on 4 vCPUs (AMD EPYC).", "Together these used 1.9 vCPU-hours.", "Its runs, timed or not, include those on the perfect crystal, but not any shared ones behind its element's energy."]}}